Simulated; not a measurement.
{"fragment": "C", "formula": "C", "face": "Rh(111)", "about": "Part of a network of reactions for the thermal atomic layer deposition of Rh on itself. The slab was cut from the crystal at rev-vdW-DF2's lattice (a = 3.811 Å), and is 6.6 Å thick, with its lowest 50% of atoms held. In rev-vdW-DF2's tests of this slab with Cl, CO and an adatom, a finer k-mesh than the energies' moved an energy of adsorption by up to 0.01 eV (0.6%), a wider cell (where the site was the same) by 0.04 eV (2.1%), and more held layers by 0.06 eV (3.0%), where the percentages are of those energies' mean size. The clean slab has no moment in rev-vdW-DF2, but r²SCAN+rVV10 has a magnetic state that is 3 meV an atom lower, which isn't used.", "method": "Plane-wave PAW DFT. rev-vdW-DF2 made the structures and vibrations, from starts that learned potentials proposed, and r²SCAN+rVV10, optB88-vdW and RPBE are single points on those structures. optB88-vdW is close kin to rev-vdW-DF2, so their agreement shows little, and RPBE has no dispersion, so it binds large fragments too weakly. A star marks what is adsorbed. Each fragment is alone in its cell on a clean face, where a film that grows is crowded and rough. Energies are electronic, with no zero-point energy unless they say so. The slab is Rh64, with its lowest 32 atoms held, in a cell of 1.01 nm² by 20 Å, with a dipole correction. Its k-mesh is 2×2 shifted for structures and 3×3 shifted for energies, which are extrapolated from a Gaussian smearing of 0.2 eV. Each energy had a search for lower electronic states. rev-vdW-DF2's also tested for a magnet, and the other methods have spin only where it found one. Free molecules and solids were relaxed in rev-vdW-DF2 too, in cells and meshes of their own, and each method has one cutoff for them and the slab. Atoms count as bonded within 1.22 times the sum of their covalent radii plus 0.1 Å, and hollows of different stacking aren't told apart. Wavenumbers are with the slab held still, so by the reduced mass the stretch of a bond to one of its atoms is too low, by up to about half where that atom is much the lighter.", "search": "The learned potential PET-MAD relaxed 32 starts, which were made by docking it at random sites. Another learned potential relaxed 48 more starts. DFT relaxed 2 of the proposed structures.", "known_errors": ["Against 9 binding energies of H, O and small molecules on Ru, Rh and Ir, derived from measurements, the mean absolute error was 0.33 eV (29% of the mean size) in rev-vdW-DF2, 0.49 (43%) in r²SCAN+rVV10, 0.33 (29%) in optB88-vdW and 0.29 (25%) in RPBE. In rev-vdW-DF2, all of them were too strong. RPBE's error is mostly that of NH₃ and two alkanes, which it binds too weakly or not at all. In rev-vdW-DF2, 7 differences between them of over 0.2 eV (0.61 on average) were 25% off, and 100% had the right sign. So rev-vdW-DF2 missed our pass mark (0.2 eV and 25%, with differences under 50% off and 85% right in sign). Trends between faces are barely tested. No measured case had a halogen, a precursor or a large ligand, or was on Mo or a compound.", "A random 75 early fragments were searched again, about three times as hard and from another seed. In rev-vdW-DF2 that found a state over 0.1 eV lower (3% of a mean formation energy) in 6 of them, by at most 0.8 eV. The larger ones among them had had about 50 to 65 starts on PET-MAD, where later ones have 112."], "formation_energy_eV": {"reaction": "CH4(g) → C* + 2 H2(g)", "rev-vdW-DF2": 1.39, "r²SCAN+rVV10": 1.4, "optB88-vdW": 1.47, "RPBE": 1.76, "range": "0.37 eV, 25% of their mean size (0.08 eV without RPBE)", "signs": "agree"}, "in_rev-vdW-DF2": {"bonded": "C to 3 Rh", "bonds_to_the_slab_Å": {"C1–Rh(s)": [1.89, 1.89, 1.89]}, "bader_charge_e": -0.4, "work_function_eV": {"clean": 5.43, "with_it": 5.53}, "d_band_centre_of_the_bonded_atoms_when_clean_eV": -1.77, "largest_move_of_a_slab_atom_Å": 0.12, "wavenumbers_cm-1": "513 514 548", "poses_and_their_eV_above_it_on_the_structures_mesh": [["C to 3 Rh", 0.0], ["C to 3 Rh", 0.22]], "structure_Å": "C1 0.00 0.00 1.00; Rh(s) -1.42 -0.82 0.07; Rh(s) 1.43 -0.82 0.08; Rh(s) 0.00 1.64 0.07"}, "run_times": ["a search for a fragment's poses with the learned potential PET-MAD (65 atoms): 41 s on 16 vCPUs (AMD EPYC).", "relaxations with a learned potential, and not DFT (65 atoms): 4 s on one shared H100.", "rev-vdW-DF2 relaxation of a slab, 3 runs (64 to 65 atoms): 27 to 49 s each on 16 vCPUs (AMD EPYC).", "rev-vdW-DF2 single point on a slab, with a search for lower electronic states, 3 runs (64 to 65 atoms): 15 to 267 s each on 16 vCPUs (AMD EPYC).", "r²SCAN+rVV10 single point on a slab, with a search for lower electronic states, 2 runs (64 to 65 atoms): 103 to 109 s each on 16 vCPUs (AMD EPYC).", "optB88-vdW single point on a slab, with a search for lower electronic states, 2 runs (64 to 65 atoms): 34 to 42 s each on 16 vCPUs (AMD EPYC).", "RPBE single point on a slab, with a search for lower electronic states, 2 runs (64 to 65 atoms): 25 to 28 s each on 16 vCPUs (AMD EPYC).", "rev-vdW-DF2 force constants of an adsorbate by finite differences in the DFT code (65 atoms): 51 s on 16 vCPUs (AMD EPYC)."]}